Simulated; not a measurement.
{"formula": "PbMoO4", "space_group": "I4_1/a", "property": "spin–orbit splittings at the band edges", "method": {"name": "r²SCAN with spin–orbit coupling", "program": "dft", "known_error": "In our tests on 11 semiconductors with no atom heavier than tellurium, r²SCAN's split-off energies were typically 5% under the measured ones (in Carrier and Wei, arXiv:cond-mat/0403409), while its gaps are usually too narrow, and its spin splittings have had only one test against measurement (Sakano et al., arXiv:1205.3005)."}, "notes": ["The bands, and so the gap, were made self-consistent with spin–orbit coupling, with no atom moved.", "The crystal has an inversion, which with time reversal keeps every level twofold, so no band's spins are split.", "Coordinates of k are in the reciprocal axes of the conventional cell.", "The remaining notes are on the crystal's structure and ground state.", "The gap in r²SCAN is typically 20 to 30% too narrow, by our tests.", "With spin–orbit coupling a gap in r²SCAN is usually too narrow, so it needn't be nearer the real one than the gap without."], "caution": "The crystal's structure or ground state is in some doubt; see the notes after the results.", "values": {"r²SCAN_gap_without_the_coupling_eV": 2.99, "r²SCAN_gap_with_the_coupling_eV": 2.86, "valence_top_at": "near k = (0.33, 0.42, 0)", "conduction_bottom_at": "near k = (0.48, 0.02, 0.04)", "valence_spin_splitting_meV": 0, "valence_spin_splitting_coefficient_α_eV_Å": 0, "conduction_spin_splitting_meV": 0, "conduction_spin_splitting_coefficient_α_eV_Å": 0}, "structure": {"origin_choice": 2, "cell": {"a": 5.455, "c": 12.065}, "sites": [["Pb", "4a", 0, 0.25, 0.125], ["Mo", "4b", 0, 0.25, 0.625], ["O", "16f", 0.1385, 0.0166, 0.7063]], "relaxed_in": "r²SCAN", "starting_structure": "a measured one from the Crystallography Open Database"}, "ground_state": {"method": "r²SCAN", "program": "dft", "energy_above_hull_meV_per_atom": 0, "magnetic_order": "none"}, "notes_on_the_results": {"notes": ["Without the coupling, neither edge is a threefold level that lies clear of the other bands, so no split-off energy is given.", "The remaining notes are on the crystal's structure and ground state.", "Learned potentials relaxed some other structures of this formula and put them higher, and DFT didn't calculate them, so one may still be lower."]}, "run_times": {"this_property": ["r²SCAN+SOC single point with band energies (12 atoms, 75 k-points, with a search for the band edges over many further k-points): 11 s on 16 vCPUs (AMD EPYC)."]}}